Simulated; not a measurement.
{"formula": "MgCo6Ga5", "space_group": "Immm", "property": "Bader charges", "method": {"name": "r²SCAN, with Bader's analysis of the density", "program": "our DFT code", "known_error": "In our tests on over 100 crystals, our DFT code's and VASP's mean charges of an element differed by 0.01 e in the median, and by about 0.3 e at most, in perchlorates, where our DFT code's match a calculation with all the electrons."}, "notes": ["Sites are numbered by element in the order of the structure's list, and are given only where an element's atoms differ by 0.05 e or more.", "A Bader charge is not an oxidation state: in a salt it's usually smaller, and in an alloy it also counts how the atoms share the space.", "Our own script averages the atoms' charges, and gives any maximum of the density on a bond between two like atoms of a non-metal or metalloid to those atoms.", "Electrons between the atoms, as in an electride, count as an atom's unless the density has a maximum there.", "The remaining notes are on the crystal's structure and ground state.", "r²SCAN puts the magnetic metals Cr, Fe and Co too low in energy beside many of their compounds, so one that has been made can seem unstable, most of all where that element is among its competing phases.", "r²SCAN can give a metal moments that are too large, or that the real one lacks, and can choose the wrong order."], "caution": "The crystal's structure or ground state is in some doubt; see the notes after the results.", "values": {"mean_charges_e": {"Mg": 1.6, "Co": -0.43, "Ga": 0.2}, "charges_of_unlike_sites_e": {"Co1": -0.51, "Co2": -0.39, "Ga1": 0.14, "Ga2": 0.3, "Ga3": 0.13}, "mean_basin_volumes_Å3": {"Mg": 4.7, "Co": 12.9, "Ga": 12.2}}, "structure": {"cell": {"a": 4.099, "b": 5.686, "c": 12.287}, "sites": [["Mg", "2a", 0, 0, 0], ["Co", "4h", 0, 0.2358, 0.5], ["Co", "8l", 0, 0.2571, 0.1715], ["Ga", "2d", 0.5, 0, 0.5], ["Ga", "4i", 0, 0, 0.3317], ["Ga", "4j", 0.5, 0, 0.1598]], "relaxed_in": "r²SCAN", "starting_structure": "a calculated one from the Alexandria database"}, "ground_state": {"method": "r²SCAN", "program": "our DFT code", "energy_above_hull_meV_per_atom": 21, "magnetic_order": "antiferromagnetic"}, "notes_on_the_results": {"notes": ["The remaining notes are on the crystal's structure and ground state.", "In its magnetic order, a distortion strains the crystal by up to 2.0%, which is averaged out in the structure that is given."]}, "run_times": {"this_property": ["Our DFT code, r²SCAN single point with Bader charges (24 atoms, 288 k-points, spin-polarised): 99 s on 16 vCPUs (AMD EPYC)."]}}